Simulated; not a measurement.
{"formula": "Sc5Al2Te2", "space_group": "Cmce", "property": "relaxed structure and formation energy", "method": {"name": "r²SCAN", "program": "dft", "known_error": "On compounds other than oxides and halides in our tests, it missed measured formation enthalpies by 0.06 eV per atom and volumes by 1.6% on average. Its competing phases and elements may have used any of our builds. Put on one zero, their energies agreed within 0.13 meV per atom in nine of ten, but about one magnetic run in fifty ended in another state."}, "notes": ["A learned potential took the relaxation's first steps, and DFT finished it. No distortion of lower symmetry was looked for, except any that an order of spins or orbitals brings, so the crystal may be unstable against one.", "The values with spin–orbit coupling rest on a further run, with no atom moved and the spins started along c. All the others leave it out.", "The hull is built from a list of measured and predicted phases of these elements, in the same method. Most of those were relaxed by a learned potential and then loosely by DFT, which in a few left the potential's cell as it was.", "In our tests the cohesive energies of 22 transition metals missed by 0.4 eV per atom on average, and a compound carries its elements' errors in proportion.", "The states at the Fermi level are averaged over about 0.1 eV.", "A label such as Sc1 counts that element's sites, in the structure's order.", "The formation energy is relative to hcp Sc (ferromagnetic in r²SCAN, unlike the real metal; the moments lower that metal by about 40 meV per Sc atom), fcc Al and trigonal Te.", "Our list of phases has no other structure of this formula, so none was compared.", "r²SCAN can give a metal moments that are too large, or that the real one lacks, and can choose the wrong order."], "structure": {"cell": {"a": 14.62, "b": 7.487, "c": 7.497}, "sites": [["Sc", "4a", 0, 0, 0], ["Sc", "16g", 0.1276, 0.1666, 0.3321], ["Al", "8f", 0, 0.1279, 0.6255], ["Te", "8d", 0.2054, 0, 0]], "relaxed_in": "r²SCAN", "before_relaxation": {"source": "a guess, made by putting other elements into another crystal's structure, and relaxing or resizing it with learned potentials", "space_group": "Cmce", "cell": {"a": 14.597, "b": 7.506, "c": 7.5}, "sites": [["Sc", "4a", 0, 0, 0], ["Sc", "16g", 0.1271, 0.1689, 0.3317], ["Al", "8f", 0, 0.1278, 0.6274], ["Te", "8d", 0.2049, 0, 0]]}}, "values": {"formation_energy_eV_per_atom": -0.842, "energy_above_hull_meV_per_atom": 0, "cohesive_energy_eV_per_atom": 4.38, "band_gap_eV": 0.0, "states_at_fermi_level_per_eV_per_atom": 0.85, "unenhanced_sommerfeld_coefficient_mJ_per_K2_per_mol_of_atoms": 2.0, "density_g_per_cm3": 4.32, "volume_Å3_per_atom": 22.79, "magnetic_order": "ferromagnetic", "kind_of_order_is_decided_in_this_method": true, "net_moment_μB_per_formula_unit": 1.69, "formation_energy_with_spin_orbit_eV_per_atom": -0.838, "band_gap_with_spin_orbit_eV": 0.0, "states_at_fermi_level_with_spin_orbit_per_eV_per_atom": 0.84, "dimensions_of_bonding": 3, "is_polar": false, "nearest_neighbours_Å": {"Al–Al": 2.68, "Sc–Al": 2.87, "Sc–Te": 3.0}, "neighbours": {"Sc1": "4 Al (2 at 2.94 and 2 at 2.97 Å), 2 Te at 3.00 Å and 8 Sc (4 at 3.35 and 4 at 3.36 Å)", "Sc2": "3 Al (1 at 2.87, 1 at 2.90 and 1 at 2.91 Å), 3 Te (1 at 3.01 and 2 at 3.02 Å) and 3 Sc (1 at 3.35, 1 at 3.36 and 1 at 3.54 Å)", "Al": "1 Al at 2.68 Å and 8 Sc at 2.87 to 2.97 Å", "Te": "7 Sc (1 at 3.00, 2 at 3.01 and 4 at 3.02 Å)"}, "lowest_mixture_of_other_formulas": [{"formula": "ScTe", "space_group": "P6_3/mmc", "share_of_atoms": 0.444, "formation_energy_eV_per_atom": -1.342, "structure_is_from": "the Materials Project"}, {"formula": "Sc2Al", "space_group": "P6_3/mmc", "share_of_atoms": 0.333, "formation_energy_eV_per_atom": -0.376, "structure_is_from": "the Materials Project"}, {"formula": "ScAl", "space_group": "Pbam", "share_of_atoms": 0.222, "formation_energy_eV_per_atom": -0.479, "structure_is_from": "OQMD"}], "energy_above_that_mixture_meV_per_atom": -14}, "notes_on_the_results": {"notes": ["Through its 2 Te, Sc1 shares corners with 12 Sc (Sc–Te–Sc 68 to 144°). Through its 3 Te, Sc2 shares edges with 2 Sc, and corners with 14 Sc (Sc–Te–Sc 68 to 145°). That count leaves out Al.", "The relaxed crystal is itself among the listed phases, one built by analogy with a form of Sc₅Ga₂Te₂."]}, "run_times": {"relaxation_and_ground_state": ["The learned potential PET-MAD, first guess at the structure, which DFT may not use (18 atoms): 9 s on 4 vCPUs (AMD EPYC).", "r²SCAN single point, 2 runs (18 atoms): 20 s (90 k-points, light settings) and 28 s (3×3×3 k-mesh, spin-polarised) on 4 vCPUs (AMD EPYC).", "r²SCAN single point, 15 runs (spin-polarised): from 13 s (18 atoms, 90 k-points, light settings) to 2.6 min (72 atoms, 72 k-points) on 16 vCPUs, summing to 15 min.", "r²SCAN relaxation, 4 runs (spin-polarised): from 36 s (18 atoms, 90 k-points, 5 steps) to 3.0 min (36 atoms, 48 k-points, 4 steps) on 16 vCPUs (AMD EPYC), summing to 8.0 min.", "r²SCAN single point (18 atoms, 90 k-points, spin-polarised, light settings): 82 s on 16 vCPUs (AMD EPYC).", "r²SCAN single point with band energies (18 atoms, 288 k-points, bands at 122 k-points, spin-polarised): 60 s on 16 vCPUs (AMD EPYC).", "r²SCAN single point with density of states (18 atoms, 48 k-points, 384-point k-mesh for the density of states, spin-polarised): 30 s on 16 vCPUs (AMD EPYC).", "r²SCAN+SOC single point with density of states (18 atoms, 48 k-points, 384-point k-mesh for the density of states): 2.0 min on 16 vCPUs (AMD EPYC).", "Together these used 7.4 vCPU-hours."]}}